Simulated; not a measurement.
{"formula": "Pt12AgSb3", "space_group": "P4/mmm", "property": "Mössbauer parameters", "of": {"nucleus": "121Sb"}, "method": {"name": "r²SCAN", "program": "dft", "known_error": "In our tests its isomer shifts missed 16 measured ones by 0.5 mm/s on average, and its quadrupole couplings missed 83 measured ones of various elements, three of them Sb's, by 10% in the median."}, "notes": ["The parameters are for atoms at rest. Velocities are for the γ ray of 37.13 keV. The coupling is eQVzz, for the ground level's tabulated quadrupole moment Q of −543 mb (Stone, IAEA, INDC(NDS)-0833, 2021). A site's number counts its element's sites in the structure's order.", "The isomer shift is against InSb, from the density at the nucleus by a straight line that is fitted to the measured shifts of 16 sites. In our tests that line put InSb itself at +0.47 mm/s, and not at zero. How well it ranks similar crystals hasn't been tested.", "Spin–orbit coupling is left out, which can move the gradients at and beside Pt and Sb. In our tests it moved some heavy elements' by next to nothing, and Bi's in Bi₂Se₃ by over half."], "caution": "Some of these results are doubtful; see the notes after them.", "values": {"sites": {"Sb1": {"isomer_shift_mm_per_s": 0.82, "quadrupole_coupling_mm_per_s": 0.17, "Vzz_1e21_V_per_m2": -0.38, "asymmetry": 0, "Vzz_axis": "along c"}, "Sb2": {"isomer_shift_mm_per_s": 0.56, "quadrupole_coupling_mm_per_s": 0.34, "Vzz_1e21_V_per_m2": -0.77, "asymmetry": 0, "Vzz_axis": "along c"}}, "mean_isomer_shift_mm_per_s": 0.65}, "structure": {"cell": {"a": 4.033, "c": 16.165}, "sites": [["Pt", "1a", 0, 0, 0], ["Pt", "1b", 0, 0, 0.5], ["Pt", "2g", 0, 0, 0.2564], ["Pt", "4i", 0, 0.5, 0.1225], ["Pt", "4i", 0, 0.5, 0.3771], ["Ag", "1c", 0.5, 0.5, 0], ["Sb", "1d", 0.5, 0.5, 0.5], ["Sb", "2h", 0.5, 0.5, 0.2341]], "relaxed_in": "r²SCAN", "starting_structure": "a calculated one from the Alexandria database"}, "ground_state": {"method": "r²SCAN", "program": "dft", "energy_above_hull_meV_per_atom": 66, "magnetic_order": "none"}, "notes_on_the_results": {"notes": ["At Sb1, a coarser mesh of k-points changes the quadrupole coupling by 0.03 mm/s.", "By Löwdin's projections, Sb1's valence shell holds 1.67 s and 3.02 p electrons, of which the p orbital along the axis of Vzz holds 1.00 electrons, and the two across it 1.01 each on average; Sb2's valence shell holds 1.68 s and 3.09 p electrons, of which the p orbital along the axis of Vzz holds 1.04 electrons, and the two across it 1.03 each on average. These counts move charge from anions to cations, so they compare only between sites with like neighbours, and to about 0.03 electron. In our tests an imbalance of under 0.2 electron followed the gradient poorly. In a few test crystals an s electron was worth about −19 mm/s of shift, and a p electron +1."]}, "run_times": {"this_property": ["r²SCAN single point with electric field gradients (16 atoms, 726 k-points): 22 s on 16 vCPUs (Intel Xeon).", "r²SCAN single point with electric field gradients (16 atoms, 324 k-points): 64 s on 4 vCPUs (Intel Xeon).", "r²SCAN single point (16 atoms, 864 k-points): 66 s on 16 vCPUs (Intel Xeon).", "Together these used 28 vCPU-minutes."]}}